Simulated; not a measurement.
{"formula": "Mg2Pb", "space_group": "Fm-3m", "property": "an insulator's quasiparticle gap, as photoemission measures it", "method": {"name": "G₀W₀, starting from the crystal as relaxed in r²SCAN", "program": "dft", "settings": {"start": "PBE"}, "in_general": "One step of many-body perturbation theory corrects a starting functional's band edges for screened exchange and correlation. Excitons, phonons and spin–orbit coupling, which usually lower absorption edges, are left out. Started from r²SCAN it averaged 0.1 eV above 24 simple solids' measured gaps, and started from HSE06 0.3, scattering by 0.2. From r²SCAN, shallow filled d levels left gaps too narrow, by 1.4 eV in CuCl and 0.5 in ZnO, probably partly because our basis is incomplete. The DFT code calculates the quasiparticle levels. Our own scripts extrapolate them in plane waves and k-points, interpolate the corrections onto the crystal's denser bands, and for heavy atoms may estimate spin–orbit coupling from its effect in r²SCAN."}, "values": {"band_gap_by_G₀W₀_from_PBE_in_eV": null, "least_direct_gap_by_G₀W₀_from_PBE_in_eV": null, "excess_of_the_least_direct_gap_over_the_band_gap_by_G₀W₀_from_PBE_in_eV": null}, "structure": {"cell": {"a": 6.828}, "sites": [["Mg", "8c", 0.25, 0.25, 0.25], ["Pb", "4a", 0, 0, 0]], "relaxed_in": "r²SCAN", "starting_structure": "a measured one from the Crystallography Open Database"}, "notes_on_the_results": {"notes": ["G₀W₀ from PBE: no result, since PBE leaves this crystal with no gap, or one under 0.1 eV, and so would screen it as a metal."]}, "run_times": {"this_calculation": ["PBE ground state for G₀W₀, unfinished (3 atoms, 4×4×4 k-mesh): 6 s on 4 vCPUs (Intel Xeon)."]}}